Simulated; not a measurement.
{"step": "N–H + H in a bond of the channel → bare N + H₂, in a cell of charge −1", "site": "a dangling bond on N, backed by two Si", "place": "0.0 Å into the Si from interface 2, Si(001) under Si₃N₄", "stack": "Si₃N₄ on Si(001)", "series": ["H that takes the H off one passivated site (at H126, a dangling bond on N, backed by two Si) in a stack of Si₃N₄ on Si(001), by that H", "the step X–H + H in a bond of the channel → bare X + H₂, in a cell of charge −1 (X is the site's own atom), at the dangling bonds in a stack of Si₃N₄ on Si(001)"], "model": "The clean cell has 253 atoms and is 11.5 × 11.5 Å in the plane. It repeats 19 Å of Si and 10 Å of amorphous Si₃N₄, with no vacuum. In the plane the Si has r²SCAN's lattice constant (a = 5.444 Å). The film is one small network of about 2.9 g/cm³, which stands in for the glass. 12% of its atoms are H, which its band edges and permittivity leave out. The channel's atoms with one, two and three bonds to N number 1, 6 and 2 at interface 1, and 2, 5 and 3 at interface 2. The cell has one twofold N atom and one fourfold N atom. The cell is one of 48 networks that were annealed by switching bonds under a model of springs, with 18 H atoms on chosen sorts of site. The learned potential PET-MAD relaxed the lowest, and r²SCAN chose among eight for a low energy, a clean gap, a small field in the channel and a usual density. The cell was aged until 47 anneals and pushes with PET-MAD proposed nothing that r²SCAN put 0.01 eV lower. r²SCAN then relaxed its atoms and its period. A real interface has many local structures, and this is only one.", "method": "Plane-wave PAW DFT in our DFT code, with waves that fade out about a cutoff of 510 eV and end at 561, the one k-point (¼, ¼, ¼) and 0.01 eV of Gaussian smearing. A model of springs sketched routes for this step, with its possible partners and the sides from which they meet. A learned potential followed those, and proposed 4 routes. The meta-GGA r²SCAN took a single point at each one's top, and relaxed the ends of each, with all atoms free in a fixed lattice. It ran a climbing-image nudged elastic band of five inner images on 3 of them, and the one with about the lowest top is given, with a preference for the named bonds and for low ends. The screened hybrid HSE06 then relaxed that route's ends and band again. The values in the double range-separated hybrid HISS are single points on HSE06's structures. A charge's periodic images are removed by this study's own solution of Komsa and Pasquarello's model for layered dielectrics. A band edge is the bulk's in the same functional, lined up by the potential in its layer. Every functional's start, top and end were solved with a search for lower electronic states. This is one step at one site of one model, and another mechanism can be lower. The energies have no vibrations, tunnelling or temperature.", "known_errors": "Against 10 measured activation energies of H₂'s reaction with dangling bonds and of the H's loss, with zero-point terms, HSE06 was 0.35 eV off on average (16% of their size). That missed our marks, but beat predicting no change between like cases. The others' mean misses were: HISS 0.36 eV (17%), r²SCAN 0.39 eV (18%). At the Si and Ge of a channel, its barriers counted from H₂ in the gas were on average 0.33 eV too low (21%), and its energies to free an H atom 0.48 eV too high (18%). Some of the measured barriers count from H₂ dissolved in the oxide, which could move that first error by 0.1 eV (6%) either way. Those are all in Si, SiGe, SiC or SiO₂, and no other material's, passivant's or step's energy was checked. This stack's HSE06 barrier for holes from Si into amorphous Si₃N₄, as a mean over its interfaces, is 0.43 eV (23%) under the median of 5 laboratories' measurements. This stack's HSE06 barrier for electrons from the valence edge of Si into amorphous Si₃N₄, as a mean over its interfaces, is 0.20 eV (6%) under one laboratory's measurement. At the nitride's K centre (a dangling bond on Si with three N behind it), HSE06 had the neutral's spin on that Si, as measured, at 6 of 6 sites, and the measured negative U at 2 of 6 sites (with no value at 1). The mean of its two levels was 1.22 eV too low (27% of the gap). This is no independent check. In 162 cases drawn at random, a wider search from another seed found a top over 0.1 eV lower in r²SCAN for 11, by up to 1.05 eV (65% of its barrier). In 124 cases, VASP's r²SCAN barrier on the same structures differed by 0.01 eV on average (0.9%). A site alone was relaxed once from the clean stack's structure, with no search for lower forms. ", "notes": ["In HSE06 and r²SCAN H255 starts on Si188 alone, and not midway in a bond.", "In HSE06 and r²SCAN the end lies under 0.03 eV below the top, and so is hardly a minimum."], "conventions": "The reaction energy is the end's less the start's. Each is this route's own local minimum, with the reactants or the products side by side, and their lowest form can lie well under it. Atoms keep their numbers in the clean stack, but for added ones and the site's own H, which follow those, and z runs across the layers. Each near atom is given in one periodic image, so a bond may cross the cell's edge. An IAO charge is an atom's charge in our DFT code's intrinsic atomic orbitals. This thin cell's gap is wider than the bulk's, so it can hold a carrier on atoms that it would leave in a thick layer.", "bonds_in_HSE06": {"broken": ["N125–H254", "Si188–H255"], "formed": ["H254–H255"]}, "barrier_eV": {"HSE06": 1.29, "HISS": 1.35, "r²SCAN": 1.19}, "reverse_barrier_eV": {"HSE06": 0.02, "HISS": 0.07, "r²SCAN": 0.0}, "reaction_energy_eV": {"HSE06": 1.27, "HISS": 1.28, "r²SCAN": 1.19}, "eV over the neutral dangling bond alone, H₂ in the gas and an electron at the conduction edge of Si": {"start": {"HSE06": -1.38, "HISS": -1.65, "r²SCAN": -0.99}, "top": {"HSE06": -0.09, "HISS": -0.3, "r²SCAN": 0.2}, "end": {"HSE06": -0.11, "HISS": -0.37, "r²SCAN": 0.2}}, "agreement_of_the_functionals": {"spread_of_the_barrier": "0.16 eV, or 12% of HSE06's barrier", "all_give_the_reaction_energy_one_sign": true}, "paths": {"HSE06": {"distance_along_it_angstrom": [0.0, 0.39, 0.74, 1.05, 1.44, 1.77, 2.38], "uncorrected_energy_eV": [0.0, 0.02, 0.09, 0.34, 1.14, 1.29, 1.27], "lengths_angstrom": {"Si5–H255": [2.03, 2.05, 2.09, 2.17, 2.29, 2.35, 2.58], "N125–H254": [1.02, 1.02, 1.02, 1.04, 1.28, 1.61, 1.88], "Si188–H255": [1.57, 1.57, 1.57, 1.62, 1.88, 2.0, 2.04], "H254–H255": [2.05, 1.9, 1.74, 1.48, 1.03, 0.81, 0.76]}}, "r²SCAN": {"distance_along_it_angstrom": [0.0, 0.42, 0.75, 1.13, 1.56, 1.92, 2.28], "uncorrected_energy_eV": [0.0, 0.02, 0.08, 0.35, 1.11, 1.19, 1.18], "lengths_angstrom": {"Si5–H255": [2.04, 2.08, 2.17, 2.31, 2.43, 2.48, 2.61], "N125–H254": [1.02, 1.02, 1.02, 1.04, 1.36, 1.67, 1.85], "Si188–H255": [1.56, 1.56, 1.55, 1.59, 1.84, 1.96, 2.02], "H254–H255": [2.05, 1.89, 1.75, 1.45, 0.96, 0.79, 0.76]}}}, "hydrogen's_vibrations_in_r²SCAN": {"moving_atoms_with_all_others_held": ["H254", "H255"], "harmonic_modes_per_cm": {"start": [585, 848, 1171, 1264, 1778, 3211], "top": [204, 573, 811, 956, 1118, 3430], "end": [338, 552, 657, 809, 1067, 3974]}, "note": "The top's unstable mode needs atoms that are held here, so it isn't among these, and the top's zero-point term keeps a mode too many.", "zero_point_energy_to_add_eV": {"barrier": {"H": -0.109, "D": -0.077}, "reverse_barrier": {"H": -0.019, "D": -0.013}, "reaction_energy": {"H": -0.091, "D": -0.064}}}, "rates": {"about": "Estimates as (kT/h) exp(−barrier/kT), with any zero-point term above, and with no entropy or tunnelling. They are for atoms that already lie as at that end, so the supply of a reactant isn't in them. A barrier under 0.15 eV has none, nor has a path with no top between its ends, or an end that is held or that lies over a dip. The isotope ratio is from the harmonic partition functions of the modes above. An error of 0.1 eV is a factor of 18 at 125 °C, and of 6 at 400 °C.", "forward at 125 °C": {"log10_per_second": {"HSE06": -2.0, "HISS": -2.8, "r²SCAN": -0.8}, "spread_in_decades": 2.0, "rate_over_that_with_D_for_every_moving_H": 1.9}, "forward at 400 °C": {"log10_per_second": {"HSE06": 4.3, "HISS": 3.9, "r²SCAN": 5.1}, "spread_in_decades": 1.2, "rate_over_that_with_D_for_every_moving_H": 1.3}}, "electrons_in_HSE06": {"gap of Si, eV": 1.13, "start": {"iao_charges": {"H254": 0.31, "H255": -0.25, "N125": -1.01, "Si5": 0.86, "Si15": -0.09}}, "top": {"iao_charges": {"H254": 0.16, "H255": -0.18, "N125": -1.13, "Si5": 0.83, "Si15": -0.09}, "localised orbitals over the valence edge of Si": [{"eV": -0.43, "spin": "both", "filling": 1.0, "largest_shares": {"N125": 0.16, "Si7": 0.06, "Si195": 0.05, "Si17": 0.03}}]}, "end": {"iao_charges": {"H254": 0.1, "H255": -0.08, "N125": -1.16, "Si5": 0.83, "Si15": -0.09}, "localised orbitals over the valence edge of Si": [{"eV": -0.39, "spin": "both", "filling": 1.0, "largest_shares": {"N125": 0.18, "Si7": 0.06, "Si195": 0.05, "Si14": 0.04}}]}}, "ends_in_HSE06": {"start": [{"atom": "H254", "bonds_angstrom": {"N125": 1.023}}, {"atom": "H255", "bonds_angstrom": {"Si188": 1.567}}, {"atom": "N125", "bonds_angstrom": {"H254": 1.023, "Si195": 1.7, "Si6": 1.719}, "bond_angles_degrees": [113.7, 114.1, 127.9]}, {"atom": "Si5", "bonds_angstrom": {"N220": 1.718, "N223": 1.778, "Si12": 2.332, "Si15": 2.378}, "bond_angles_degrees": [96.7, 102.3, 105.8, 108.5, 109.3, 132.1]}, {"atom": "Si15", "bonds_angstrom": {"Si6": 2.348, "Si25": 2.359, "Si27": 2.364, "Si5": 2.378}, "bond_angles_degrees": [102.3, 105.2, 108.2, 111.1, 112.0, 117.4]}], "end": [{"atom": "H254", "bonds_angstrom": {"H255": 0.761}}, {"atom": "H255", "bonds_angstrom": {"H254": 0.761}}, {"atom": "N125", "bonds_angstrom": {"Si195": 1.627, "Si6": 1.639}, "bond_angles_degrees": [129.7]}, {"atom": "Si5", "bonds_angstrom": {"N220": 1.74, "N223": 1.763, "Si12": 2.303, "Si15": 2.394}, "bond_angles_degrees": [98.1, 98.8, 103.6, 109.7, 116.5, 130.7]}, {"atom": "Si15", "bonds_angstrom": {"Si27": 2.36, "Si6": 2.365, "Si25": 2.367, "Si5": 2.394}, "bond_angles_degrees": [100.6, 105.6, 108.8, 110.6, 115.0, 115.5]}]}, "near_atoms_in_HSE06_angstrom": {"start": {"H255": [0.0, -0.32, 0.03], "H254": [1.62, 0.92, 0.05], "Si188": [-0.84, -1.29, -0.88], "N220": [-1.51, -1.74, 0.79], "N203": [0.62, -1.07, -2.0], "Si5": [0.07, -1.75, 1.46], "N125": [1.35, 1.9, 0.17], "Si6": [0.12, 2.14, 1.34], "Si15": [0.42, 0.25, 2.7], "N196": [-2.08, -0.32, -1.65], "N223": [1.01, -2.55, 0.18], "Si185": [1.95, -1.67, -1.06], "N244": [-1.48, 2.27, 0.59], "N198": [-0.8, 2.05, -2.25], "N247": [2.99, -0.77, -0.16], "Si169": [-1.6, 2.95, -0.96], "N145": [-1.21, -2.88, -1.52], "Si4": [-3.08, -1.81, 1.4], "Si195": [2.53, 3.01, -0.36], "H124": [4.19, 1.15, -0.4], "Si157": [1.02, -4.23, 0.11], "Si25": [-1.41, 0.26, 4.18], "N202": [3.06, 2.78, -2.03], "Si27": [2.48, 0.48, 3.83], "Si12": [0.2, -3.49, 3.01], "N135": [1.75, 4.52, -0.36]}, "top, those over 0.1 Å from the start": {"H255": [0.0, 0.0, 0.0], "H254": [0.55, 0.57, -0.15], "Si188": [-0.96, -1.44, -1.0], "N220": [-1.41, -1.57, 0.72], "N203": [0.55, -1.15, -1.94], "N125": [1.23, 2.0, 0.12], "N145": [-1.31, -3.03, -1.54], "Si4": [-3.0, -1.74, 1.36], "N135": [1.83, 4.59, -0.42]}, "end, those over 0.1 Å from the start": {"H255": [-0.42, 0.21, 0.0], "H254": [0.23, 0.49, -0.27], "Si188": [-0.99, -1.47, -1.02], "N220": [-1.4, -1.58, 0.7], "N203": [0.53, -1.14, -1.91], "N125": [1.27, 2.01, 0.13], "N196": [-2.12, -0.38, -1.72], "N145": [-1.32, -3.06, -1.54], "Si4": [-2.99, -1.74, 1.36], "N135": [1.84, 4.6, -0.43]}}, "other_routes_in_r²SCAN": ["Its top lies 0.16 eV over the given one's.", "Its top lies 0.21 eV over the given one's."], "run_times": ["r²SCAN relaxation in our DFT code (253 atoms): 48 s on 16 vCPUs (AMD EPYC).", "r²SCAN single point with a search for lower states in our DFT code, 5 runs (252 to 254 atoms): 81 to 311 s each on 16 vCPUs (AMD EPYC, AMD EPYC 9755, Intel Xeon).", "sketches of the reaction's routes from a model of springs: 4 s on 2 vCPUs (Intel Xeon).", "searches for saddles and their ends with a learned potential, and not DFT (254 atoms): 46 s on one shared H100.", "r²SCAN single point in our DFT code, 4 runs (254 atoms): 43 to 174 s each on 16 vCPUs (Intel Xeon).", "r²SCAN relaxation of a reaction's end in our DFT code, 9 runs (252 to 254 atoms): 87 to 485 s each on 16 vCPUs (AMD EPYC, Intel Xeon).", "r²SCAN elastic band in our DFT code, 3 runs (254 atoms): 563 to 1,017 s each on 16 vCPUs (AMD EPYC, Intel Xeon).", "HSE06 relaxation in our DFT code (253 atoms): 280 s on 16 vCPUs (AMD EPYC).", "HSE06 single point with a search for lower states in our DFT code, 4 runs (253 to 254 atoms): 389 to 897 s each on 32 vCPUs (AMD EPYC, Intel Xeon).", "HSE06 relaxation of a reaction's end in our DFT code, 2 runs (254 atoms): 304 to 716 s each on 16 vCPUs (AMD EPYC, Intel Xeon).", "HSE06 elastic band in our DFT code (254 atoms): 1,261 s on 32 vCPUs (AMD EPYC).", "HSE06 relaxation of a reaction's end in our DFT code (252 atoms): 40 s on one H100.", "HSE06 single point with a search for lower states in our DFT code (252 atoms): 34 s on one H100.", "HISS single point with a search for lower states in our DFT code, 4 runs (253 to 254 atoms): 376 to 1,574 s each on 32 vCPUs (AMD EPYC, Intel Xeon).", "HISS single point with a search for lower states in our DFT code (252 atoms): 66 s on one H100.", "r²SCAN displacements of hydrogen in our DFT code, 3 runs (254 atoms): 274 to 391 s each on 16 vCPUs (AMD EPYC, Intel Xeon)."]}